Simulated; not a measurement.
{"film": "amorphous In–Ga–Zn oxide (In:Ga:Zn = 2:1:3)", "defect": "one added H", "method": "Plane-wave PAW DFT in VASP 6.6.1, with the potentials In_d, Ga_d_GW, Zn, O and H, at 450 eV, in a periodic amorphous cell of about 72 metal atoms, made self-consistent at the one k-point (¼, ¼, ¼). Each run begins with a rough one in PBEsol, which in a charged cell gives a BRMIX warning, as it starts from neutral atoms. Every run is a single point at a structure that r²SCAN relaxed in our DFT code, in a cell that a learned potential had quenched. A defect's structure is a minimum from a search about one site. It needn't be the lowest there, nor its charge the stable one. The cell has one defect for about 100 O, and a uniform background cancels any charge. Its O are matched to the perfect film's by the least movement, which also names any vacant site, and a distance from the defect is from the nearest of that site and its H. r²SCAN and LAK are meta-GGAs, and HSE06 is a screened hybrid. A quadrupole coupling, as NMR sees it, is C_Q = eQV_zz/h, where V_zz is the largest principal value in size of the electric field gradient at the nucleus, with the atoms at rest and no spin. η is that tensor's asymmetry, from 0 to 1, and near 1 the sign of C_Q means little. Q is 2.85783 for ²H, −25.58 for ¹⁷O, 772 for ¹¹⁵In, 107 for ⁷¹Ga and 122 for ⁶⁷Zn, in mb (Pyykkö, Mol. Phys. 116, 1328, 2018), the last good to 8%. The cores are frozen, so their polarisation is left out. The atoms described are any H, any hydroxyl's O, the nearest metal to any H on metal and, where electrons are trapped, the nearby metal or pair of metals whose spheres gain most s electrons in r²SCAN. Beside an H, those must also match the metals that hold the electrons in our DFT code. If that leaves no O or no metal, the most changed one is added, which is that within 4 Å whose 1s level the defect moves most, up or down. In, Ga and Zn count as bonded to O within 2.65, 2.35 and 2.5 Å, and to H within 2.45, 2.2 and 2.25, and H to O within 1.3.", "film's_making": "The film is modelled by 7 cubic, periodic and stoichiometric cells of 162 atoms, with no surface and no hydrogen of their own. A learned potential cooled each from a melt, at 10 K/ps from 1,900 to 700 K, at no pressure. 3 more of this film's cells were dropped for beginning to crystallise. r²SCAN relaxed the cells to zero pressure, though a cube keeps a shear stress of about 1 GPa, and aged them: it put a vacancy (neutral, and +2) or a proton at each O, or a hydride beside each metal atom, relaxed, undid that and relaxed again, and kept any form that was over 0.04 eV lower with no O–O or metal–metal bond. A wider search can still find lower ones. A sputtered or ALD film isn't made so, and its structure may differ.", "known_errors": "Against PySCF's r²SCAN with all electrons in 11 small molecules, the gradients at In, Ga and Zn were on average 10 to 12% too small with the usual potentials, and 2 to 4% with semicore ones, which free the next s and p shells. With either they were about 4% too small at O, and 3% too large at H. In four cells of amorphous InGaZnO₄, semicore potentials raised In's by 10%, Ga's by 9% and Zn's by 4%. No value here is corrected for that. In five defects' cells with the usual potentials, a cutoff of 600 eV or four k-points moved an element's in r²SCAN by under 1% on average. No larger cell was tried, and no second code has repeated a film.", "lab_check": "Against seven measured couplings of Zn, Ga and O in crystalline oxides and hydroxides, r²SCAN's median miss was 20%, which misses our bar of 15%, LAK's 20% and HSE06's 18%. r²SCAN's were 20 to 26% too small at three Ga, 43% at the one Zn, and up to 17% too large at three O. With semicore potentials, which we tried afterwards, its median miss was 18%. We found none at In or H, or in a film.", "series": "Quadrupole couplings: added H atoms in amorphous In–Ga–Zn oxide (In:Ga:Zn = 2:1:3)", "cell": {"name": "cell 3, site 74", "atoms_with_no_defect": "In24 Ga12 Zn36 O90", "side_Å": 12.69, "film's_density_g/cm³": 6.06}, "charge": "+1", "hydrogen_is": "a hydroxyl", "atoms_within_4_Å_of_the_defect_or_described_below,_by_their_numbers_in_this_cell,_xyz_in_Å": "H 162: 0.00 0.00 0.00; O 91: -0.02 -0.01 0.97; O 132: 0.51 -0.52 -1.98; Ga 26: -0.60 1.84 1.59; In 18: 1.47 -1.94 -0.63; O 87: -0.46 -2.64 -0.04; O 74: 0.18 2.82 0.11; Ga 30: -1.03 0.19 -2.64; Zn 55: 1.64 -0.15 2.35; In 20: -0.64 -2.07 1.94; O 104: -2.48 -0.26 -1.53; O 138: -2.38 1.31 1.48; Zn 65: -1.88 -2.13 -1.23; O 109: 2.38 -1.93 1.23; O 106: 2.92 1.13 1.11; O 118: 0.47 1.45 3.08; Zn 62: -3.31 0.94 -0.18; Zn 51: 3.37 0.63 -0.67; O 116: -0.94 2.00 -2.87; O 94: 2.47 2.21 -1.48; O 97: 3.11 -1.08 -1.55; In 9: 2.21 3.00 0.62; Zn 66: 1.99 -0.78 -3.26; In 0: 0.73 3.05 -2.33; O 101: 0.74 -1.70 3.45", "nuclei": [{"nucleus": "²H of atom 162", "is": "a hydroxyl's H", "neighbours_(and_how_many_O_each_metal_has)": "nearest O at 0.972 and 2.11 Å; its O has Ga at 2.04 Å (5 O), Zn at 2.17 Å (6 O), In at 2.36 Å (5 O)", "C_Q_MHz": {"r²SCAN": 0.276, "LAK": 0.276, "HSE06": 0.277}, "η": {"r²SCAN": 0.07, "LAK": 0.07, "HSE06": 0.07}}, {"nucleus": "¹⁷O of atom 91", "is": "a hydroxyl's O", "neighbours_(and_how_many_O_each_metal_has)": "Ga at 2.04 Å (5 O), Zn at 2.17 Å (6 O), In at 2.36 Å (5 O); H at 0.972 Å", "from_the_defect_Å": 0.97, "in_the_perfect_film": "Ga at 1.98 Å (5 O), Zn at 2.02 Å (6 O), In at 2.22 Å (5 O), In at 2.30 Å (6 O)", "moved_from_there_Å": 0.24, "in_the_perfect_film_in_r²SCAN": {"C_Q_MHz": -2.61, "η": 0.76}, "C_Q_MHz": {"r²SCAN": -6.57, "LAK": -6.81, "HSE06": -6.59}, "η": {"r²SCAN": 0.57, "LAK": 0.5, "HSE06": 0.6}}, {"nucleus": "¹¹⁵In of atom 18", "is": "the most changed metal within 4 Å", "neighbours": "O at 2.07, 2.07, 2.12, 2.13 and 2.19 Å; nearest metal Zn at 2.92 Å", "from_the_defect_Å": 2.51, "in_the_perfect_film": "O at 2.12, 2.12, 2.13, 2.15, 2.29 and 2.30 Å; nearest metal Zn at 2.98 Å", "moved_from_there_Å": 0.47, "in_the_perfect_film_in_r²SCAN": {"C_Q_MHz": 221, "η": 0.09}, "C_Q_MHz": {"r²SCAN": 269, "LAK": 267, "HSE06": 282}, "η": {"r²SCAN": 0.19, "LAK": 0.19, "HSE06": 0.18}}], "other_atoms_within_4_Å": {"columns": "the atom (and its neighbours), its distance from the defect in Å, C_Q in MHz in the perfect film in r²SCAN, the same here in r²SCAN, LAK and HSE06, and η here in r²SCAN", "rows": ["O 132 (InGaZn) 2.11 4.67 4.58 4.27 4.78 0.73", "Ga 26 (5 O) 2.51 -5.7 -7.7 -7.9 -8.1 0.76", "O 87 (In3Zn) 2.68 1.54 2.21 2.10 2.25 0.49", "O 74 (In2GaZn) 2.83 2.95 2.80 2.68 2.94 0.95", "Ga 30 (4 O) 2.84 -12.9 -11.7 -11.8 -12.2 0.64", "Zn 55 (6 O) 2.87 -26.0 -12.6 -12.8 -13.0 0.36", "In 20 (5 O) 2.91 -216 279 278 297 0.90", "O 104 (GaZn3) 2.92 -2.70 -2.79 -2.63 -2.95 0.52", "O 138 (Ga2Zn) 3.10 5.81 5.88 5.47 6.08 0.39", "Zn 65 (4 O) 3.10 14.4 12.3 12.5 12.5 0.39", "O 109 (In2Zn2) 3.30 -2.60 -2.68 -2.46 -2.87 0.21", "O 106 (InZn3) 3.32 1.91 1.46 1.30 1.56 0.88", "O 118 (Ga2Zn) 3.43 -4.29 -3.99 -3.81 -4.16 0.93", "Zn 62 (4 O) 3.44 24.7 23.8 24.4 24.1 0.35", "Zn 51 (4 O) 3.50 -19.4 -19.0 -19.3 -19.9 0.65", "O 116 (In2Ga) 3.62 5.53 5.54 5.11 5.82 0.38", "O 94 (In3Zn) 3.63 4.22 4.19 3.83 4.44 0.67", "O 97 (In2Zn2) 3.64 3.77 3.15 3.00 3.26 0.58", "In 9 (5 O) 3.77 -139 -141 -141 -150 0.35", "Zn 66 (4 O) 3.90 38.3 36.3 36.9 36.6 0.40", "In 0 (5 O) 3.90 -177 -153 -152 -162 0.87", "O 101 (In2Zn2) 3.91 2.21 2.45 2.30 2.49 0.73"]}, "run_times": ["r²SCAN ground state, with core levels and field gradients, in VASP, 2 runs (162 to 163 atoms): 406 to 637 s each on 16 vCPUs (AMD EPYC, Intel Xeon).", "LAK ground state, with core levels and field gradients, in VASP (163 atoms): 573 s on 16 vCPUs (AMD EPYC).", "HSE06 ground state, with core levels and field gradients, in VASP (163 atoms): 2,524 s on 16 vCPUs (AMD EPYC)."]}